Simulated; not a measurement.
{"formula": "TbNiGe3", "space_group": "Cmmm", "property": "electric field gradients and quadrupole couplings", "method": {"name": "r²SCAN", "program": "our DFT code", "known_error": "In our tests on 74 crystals, 83 quadrupole couplings of various elements lay typically 10% from the measured ones, and within 25% four times in five, though small ones can be far off."}, "notes": ["The gradients are for atoms at rest. Vzz is the tensor's principal value of largest size. A coupling is the size of eQVzz/h, for the isotope's tabulated quadrupole moment Q (Stone, IAEA, INDC(NDS)-0833, 2021). A site's number counts its element's sites in the structure's order.", "The gradient at Ni is less sure than the known error says. In our repeats of gradients over 0.3 × 10²¹ V/m² that passed our other checks, our DFT code's and VASP's sizes differed by over a quarter at 17 of 48 sites of Ni and 12 of 44 of Ir, against 4% of all others.", "In our tests on five metals of lanthanides with 4f in the core, each relaxed in both codes, our DFT code's and VASP's gradients at atoms other than the lanthanide and Pt differed by up to a quarter, and small ones and their asymmetries by more.", "Any hyperfine field from the 4f moments of Tb is left out.", "The remaining notes are on the crystal's structure and ground state.", "Tb is calculated as trivalent, with its 4f electrons held in the core, so their moment and levels are left out. Its PAW file is pslibrary's, regenerated with an added f projector that was set by agreement with VASP."], "caution": "Some of these results are doubtful; see the notes after them.", "structure": {"cell": {"a": 4.074, "b": 21.484, "c": 4.08}, "sites": [["Tb", "4i", 0, 0.1684, 0], ["Ni", "4j", 0, 0.39, 0.5], ["Ge", "4i", 0, 0.4428, 0], ["Ge", "4j", 0, 0.0574, 0.5], ["Ge", "4j", 0, 0.2836, 0.5]], "relaxed_in": "r²SCAN", "starting_structure": "a calculated one from the Materials Project"}, "values": {"sites": {"Tb": {"Vzz_1e21_V_per_m2": null}, "Ni": {"Vzz_1e21_V_per_m2": -3.54, "asymmetry": 0.07, "isotope": "61Ni", "quadrupole_coupling_size_MHz": 13.9, "highest_NQR_line_MHz": 6.94}, "Ge1": {"Vzz_1e21_V_per_m2": 10.8, "asymmetry": 0.35, "Vzz_axis": "along a", "isotope": "73Ge", "quadrupole_coupling_size_MHz": 51.0, "highest_NQR_line_MHz": 8.41}, "Ge2": {"Vzz_1e21_V_per_m2": 11.6, "asymmetry": 0.22, "Vzz_axis": "along c", "isotope": "73Ge", "quadrupole_coupling_size_MHz": 54.9, "highest_NQR_line_MHz": 9.11}, "Ge3": {"Vzz_1e21_V_per_m2": 8.51, "asymmetry": 0.1, "Vzz_axis": "along a", "isotope": "73Ge", "quadrupole_coupling_size_MHz": 40.3, "highest_NQR_line_MHz": 6.71}}}, "ground_state": {"method": "r²SCAN", "program": "our DFT code", "energy_above_hull_meV_per_atom": 0, "magnetic_order_without_4f_moments": "none"}, "notes_on_the_results": {"notes": ["In 10²¹ V/m², Vzz comes out as −2.58 (asymmetry 0.87) at Tb. That isn't given as a value, since the 4f electrons are frozen as a round shell, which leaves out their own gradient.", "By Löwdin's projections, Ge1's p orbital along the axis of Vzz holds 0.84 electrons, and the two across it 0.97 each on average; Ge2's p orbital along the axis of Vzz holds 0.83 electrons, and the two across it 0.98 each on average; Ge3's p orbital along the axis of Vzz holds 0.88 electrons, and the two across it 1.07 each on average. These counts move charge from anions to cations, so they compare only between sites with like neighbours, and to about 0.03 electron. In our tests an imbalance of under 0.2 electron followed the gradient poorly.", "At Ni, a coarser mesh of k-points may change the gradient by up to a quarter, or by 0.04 × 10²¹ V/m² where it is small.", "Where the asymmetry is near 1, Vzz's sign and axis say little."]}, "run_times": {"this_property": ["Our DFT code, r²SCAN single point with electric field gradients, 2 runs (10 atoms): 21 s (1,404 k-points) and 36 s (2,340 k-points) on 16 vCPUs (AMD EPYC).", "Our DFT code, r²SCAN single point (10 atoms, 560 k-points): 48 s on 4 vCPUs (AMD EPYC).", "Together these used 18 vCPU-minutes."]}}